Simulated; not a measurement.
{"conductor": "NiAl (CsCl type)", "boundary": "Σ43 (335)[1-10] symmetric tilt boundary", "disorientation_deg": 60.8, "series": ["The resistance of grain boundaries in NiAl (CsCl type): symmetric tilt about [1-10]", "The resistance of the Σ43 (335)[1-10] symmetric tilt boundary in cubic conductors"], "method": "Landauer transmission at zero bias between two semi-infinite perfect crystals, from plane-wave PAW DFT in our DFT code, in r²SCAN, PBEsol and LAK (the meta-GGA of Lebeda, Aschebrock and Kümmel), all on one structure. The junction's potential comes from a slab of 247 atoms, with about 15 Å or more of each crystal, k-points that span 38 Å or more, a Gaussian smearing of 0.1 eV and no search for lower electronic states. The program then solved that slab again with Fermi–Dirac occupations at 300 K, on k-points that it chose for an error of 1% in the resistance (136 inequivalent ones in r²SCAN, where the table of runs counts the first run's). Each crystal's potential comes from a bulk run of its own. The plane waves fade out smoothly around 480 eV in r²SCAN, 360 eV in PBEsol and 570 eV in LAK. The conductance per area, G, is averaged over the electrons' energies at 300 K, with the atoms at rest, and is summed over 273 inequivalent k-points in r²SCAN, which the program refined. With G₁ and G₂ the perfect crystals' ballistic conductances, the specific resistance is 1/G − (1/G₁ + 1/G₂)/2, a formula that takes the arriving electrons' directions to be randomised. 1 fΩ m² is 10⁻¹⁵ Ω m².", "structure_found_by": "The clean boundary is flat, ordered and at 0 K. 3,015 trials on interatomic potentials, ranked by the learned potential PET-MAD, proposed its forms, at the crystal's own composition. r²SCAN relaxed the best in a periodic bicrystal, whose boundaries are about 12 Å apart, and this is the lowest that ended soundly, or the simplest that ties with it. It was then set between two perfect crystals at r²SCAN's lattice, which were held at the offset of that bicrystal's grains, and r²SCAN relaxed the 24 Å between them again, in a slab with about 7 Å or more of each.", "tests": "On 15 ordered grain boundaries in 11 conductors, 25 Å of each crystal in the slab changed the resistance by at most 0.5%. Relaxing a region about 10 Å thicker around each of those boundaries changed its resistance by at most 2%. As a second code, SIESTA with TBtrans repeated 200 of our smaller ordered boundaries in PBEsol, on the same structures and by the same formula. Of those, 95 had a guest, and 183 were drawn at random. It gave no result on 2 more. Our DFT code's whole resistance differed from SIESTA's by a median 1.3%, and by at most 20%.", "lab_check": "We found no usable measurement of the resistance of a boundary or fault in such a compound. On elemental metals' clean boundaries this method missed its lab check, as in earlier studies, since real polycrystals resisted up to several times as much.", "doubts": ["Some of these results are doubtful; see the notes after them."], "results": {"r²SCAN": {"specific_resistance_fOhm_m2": 0.505, "conductance_per_fOhm_m2": 0.6904, "perfect_crystal's_ballistic_conductance_per_fOhm_m2": 1.06, "percent_of_channels_reflected": 34.8, "program's_estimate_of_the_k_sum's_error_in_the_conductance_percent": 0.7}, "PBEsol": {"specific_resistance_fOhm_m2": 0.484, "conductance_per_fOhm_m2": 0.7016, "perfect_crystal's_ballistic_conductance_per_fOhm_m2": 1.06, "percent_of_channels_reflected": 34.0, "program's_estimate_of_the_k_sum's_error_in_the_conductance_percent": 0.8}, "LAK": {"specific_resistance_fOhm_m2": 0.534, "conductance_per_fOhm_m2": 0.6762, "perfect_crystal's_ballistic_conductance_per_fOhm_m2": 1.06, "percent_of_channels_reflected": 36.1, "program's_estimate_of_the_k_sum's_error_in_the_conductance_percent": 0.7}}, "range_across_methods_as_percent_of_their_mean": 9.9, "resistivity_that_one_such_boundary_across_a_line_every_10_nm_would_add_uOhm_cm": {"r²SCAN": 5.05, "PBEsol": 4.84, "LAK": 5.34}, "copper_calculated_likewise": {"boundary": "Σ5 (210)[001] symmetric tilt boundary", "specific_resistance_fOhm_m2": {"r²SCAN": 0.142, "PBEsol": 0.14, "LAK": 0.146}, "this_boundary's_over_that": {"r²SCAN": 3.6, "PBEsol": 3.5, "LAK": 3.7}}, "the_boundary": {"about": "In r²SCAN, for the clean boundary in the periodic bicrystal. A bond joins unlike atoms within 3.1 Å. An atom is disturbed if its neighbours lie, as a root mean square, over a tenth of the shortest bond from their places in either grain. The grains are distorted even in their middles, so the bicrystal's two boundaries interact. ", "lattice_constants_A": [2.864, 2.864, 2.864], "energy_J_m2": 0.973, "excess_volume_A3_per_A2": 0.25, "repeat's_area_A2": 53.8, "the_boundary's_plane_is": "no mirror or glide plane", "disturbed_atoms_per_nm2": 42.8, "net_bonds_missing_per_nm2": 16.7, "shortest_distances_A": {"bicrystal": {"Al–Al": 2.63, "Al–Ni": 2.26, "Ni–Ni": 2.36}, "bulk": {"Al–Al": 2.86, "Al–Ni": 2.48, "Ni–Ni": 2.86}}}, "its_electrons": {"method": "r²SCAN", "percent_reflected_at_0.15_eV_below_the_Fermi_level_at_it_and_0.15_eV_above": [36, 35, 35]}, "structure": {"repeat_in_the_plane_A": [[4.05, 0.0, 0.0], [2.025, 13.2787, 0.0]], "lower_crystal": {"fills_the_heights_below_A": 0.003, "vectors_A": [[4.05, 0.0, 0.0], [2.025, 13.2787, 0.0], [0.0, 4.9409, 0.4367]], "atoms_A": [["Ni", 1.012, 0.663, 6.008], ["Al", 1.012, 1.281, 8.41]]}, "atoms_between_A": [["Al", 3.037, 0.363, 0.109], ["Ni", 3.037, 2.822, 0.356], ["Al", 3.037, 5.286, 0.561], ["Ni", 3.037, 7.756, 0.756], ["Al", 3.037, 10.232, 0.965], ["Ni", 3.037, 12.717, 1.187], ["Al", 1.012, 1.91, 1.447], ["Ni", 1.012, 4.361, 1.669], ["Al", 5.062, 6.824, 1.859], ["Ni", 5.062, 9.3, 2.05], ["Al", 5.062, 11.783, 2.259], ["Ni", 3.037, 0.977, 2.519], ["Al", 3.037, 3.445, 2.784], ["Ni", 3.037, 5.909, 2.967], ["Al", 3.037, 8.375, 3.142], ["Ni", 3.037, 10.863, 3.329], ["Al", 1.012, 0.066, 3.59], ["Ni", 1.012, 2.522, 3.895], ["Al", 1.012, 4.973, 4.09], ["Ni", 5.062, 7.445, 4.245], ["Al", 5.062, 9.915, 4.414], ["Ni", 5.062, 12.411, 4.617], ["Al", 3.037, 1.616, 4.958], ["Ni", 3.037, 4.057, 5.255], ["Al", 3.037, 6.511, 5.37], ["Ni", 3.037, 8.974, 5.518], ["Al", 3.037, 11.468, 5.695], ["Ni", 1.012, 0.68, 5.994], ["Al", 1.012, 3.144, 6.356], ["Ni", 1.012, 5.598, 6.494], ["Al", 5.062, 8.054, 6.648], ["Ni", 5.062, 10.54, 6.745], ["Al", 5.062, 13.025, 6.989], ["Ni", 3.037, 2.214, 7.475], ["Al", 3.037, 4.645, 7.693], ["Ni", 3.037, 7.094, 7.757], ["Al", 3.037, 9.59, 7.865], ["Ni", 3.037, 12.118, 8.036], ["Al", 1.012, 1.325, 8.466], ["Al", 1.012, 6.191, 8.941], ["Ni", 1.012, 3.737, 8.95], ["Al", 5.062, 11.118, 9.051], ["Ni", 5.062, 8.661, 9.053], ["Ni", 3.037, 0.291, 9.33], ["Al", 3.037, 2.765, 10.0], ["Al", 3.037, 7.752, 10.085], ["Ni", 3.037, 5.298, 10.063], ["Ni", 3.037, 10.26, 10.159], ["Al", 3.037, 12.713, 10.376], ["Ni", 5.062, 11.762, 11.294], ["Ni", 5.062, 6.999, 11.366], ["Al", 5.062, 9.432, 11.391], ["Al", 1.012, 4.547, 11.396], ["Ni", 1.012, 2.112, 11.635], ["Al", 3.037, 0.728, 11.879], ["Ni", 3.037, 12.932, 12.624], ["Ni", 3.037, 10.503, 12.61], ["Ni", 3.037, 5.61, 12.663], ["Al", 3.037, 8.044, 12.7], ["Al", 3.037, 3.162, 12.87], ["Al", 5.062, 11.512, 13.616], ["Ni", 5.062, 8.95, 13.772], ["Al", 1.012, 6.442, 13.821], ["Ni", 1.012, 3.969, 13.935], ["Al", 1.012, 1.459, 14.155], ["Ni", 3.037, 12.219, 14.864], ["Al", 3.037, 9.82, 14.899], ["Ni", 3.037, 7.34, 14.998], ["Al", 3.037, 4.908, 15.091], ["Ni", 3.037, 2.469, 15.339], ["Al", 5.062, 13.295, 15.665], ["Ni", 5.062, 10.798, 15.986], ["Al", 5.062, 8.285, 16.13], ["Ni", 1.012, 5.815, 16.246], ["Al", 1.012, 3.364, 16.41], ["Ni", 1.012, 0.914, 16.672], ["Al", 3.037, 11.688, 17.116], ["Ni", 3.037, 9.219, 17.247], ["Al", 3.037, 6.744, 17.387], ["Ni", 3.037, 4.283, 17.528], ["Al", 3.037, 1.834, 17.783], ["Ni", 5.062, 12.648, 18.108], ["Al", 5.062, 10.145, 18.344], ["Ni", 5.062, 7.671, 18.516], ["Al", 1.012, 5.203, 18.664], ["Ni", 1.012, 2.745, 18.852], ["Al", 1.012, 0.295, 19.143], ["Ni", 3.037, 11.079, 19.447], ["Al", 3.037, 8.595, 19.617], ["Ni", 3.037, 6.122, 19.779], ["Al", 3.037, 3.665, 19.973], ["Ni", 3.037, 1.204, 20.21], ["Al", 5.062, 12.014, 20.487], ["Ni", 5.062, 9.533, 20.717], ["Al", 5.062, 7.051, 20.897], ["Ni", 1.012, 4.592, 21.082], ["Al", 1.012, 2.129, 21.3], ["Ni", 3.037, 12.933, 21.555], ["Al", 3.037, 10.455, 21.801], ["Ni", 3.037, 7.98, 21.999], ["Al", 3.037, 5.507, 22.189], ["Ni", 3.037, 3.041, 22.395], ["Al", 3.037, 0.585, 22.63], ["Ni", 5.062, 11.388, 22.879], ["Al", 5.062, 8.907, 23.088], ["Ni", 1.012, 6.439, 23.299], ["Al", 1.012, 3.97, 23.498], ["Ni", 1.012, 1.501, 23.718], ["Al", 3.037, 12.315, 23.954]], "upper_crystal": {"fills_the_heights_above_A": 24.057, "vectors_A": [[-4.05, 0.0, 0.0], [-2.025, -13.2787, 0.0], [0.0, -4.9409, 0.4367]], "atoms_A": [["Ni", 5.062, 12.615, 18.052], ["Al", 5.062, 11.998, 20.454]]}}, "notes_on_the_results": {"doubts": ["Few or none of the search's random starts led straight to this form, so a lower one may well exist.", "The bicrystal in which it was searched was distorted even in its grains' middles, so thicker grains may have another form."]}, "run_times": ["r²SCAN relaxation between two leads, in our DFT code (173 atoms): 17 s on one H200.", "r²SCAN transmission in our DFT code (247 atoms): 700 s on one H200.", "PBEsol transmission in our DFT code (247 atoms): 402 s on one H200.", "LAK transmission in our DFT code (247 atoms): 1,411 s on one H200."]}